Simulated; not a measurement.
{"formula": "W3MoSe2S6", "space_group": "P-6m2", "property": "relaxed structure and formation energy", "method": {"name": "r²SCAN+rVV10", "program": "our DFT code", "known_error": "On layered crystals in our tests, it missed measured formation enthalpies by 0.08 eV per atom and volumes by 1.9% on average. Its competing phases and elements may have used any of our builds. Put on one zero, their energies agreed within 0.13 meV per atom in nine of ten, but about one magnetic run in fifty ended in another state."}, "notes": ["The values with spin–orbit coupling rest on a further run, with no atom moved. All the others leave it out. In our tests on six compounds, our DFT code and VASP differed by 0.01 eV per atom on average in the coupling's effect on the formation energy.", "The hull is built from a list of measured and predicted phases of these elements, in the same method. Most of those were relaxed by a learned potential and then loosely by DFT, which in a few left the potential's cell as it was.", "In our tests the cohesive energies of 22 transition metals missed by 0.4 eV per atom on average, and a compound carries its elements' errors in proportion.", "A label such as W1 counts that element's sites, in the structure's order.", "The formation energy is relative to bcc W, bcc Mo, trigonal Se and orthorhombic S₈.", "With spin–orbit coupling a gap in r²SCAN+rVV10 is usually too narrow, so it needn't be nearer the real one than the gap without."], "caution": "Some of these results are doubtful; see the notes after them.", "values": {"formation_energy_eV_per_atom": -0.85, "energy_above_hull_meV_per_atom": 26, "cohesive_energy_eV_per_atom": 5.44, "band_gap_eV": 0.75, "gap_is_direct": false, "least_direct_gap_eV": 0.79, "density_g_per_cm3": 7.38, "volume_Å3_per_atom": 18.71, "magnetic_order": "none", "formation_energy_with_spin_orbit_eV_per_atom": -0.831, "band_gap_with_spin_orbit_eV": 0.57, "least_direct_gap_with_spin_orbit_eV": 0.57, "dimensions_of_bonding": 2, "is_polar": false, "nearest_neighbours_Å": {"Mo–S": 2.41, "W–S": 2.41, "W–Se": 2.51}, "neighbours": {"W1": "6 Se at 2.51 Å and 6 W at 3.20 Å [WSe₆ trigonal prism]", "W2": "6 S at 2.41 Å and 6 W at 3.20 Å [WS₆ trigonal prism]", "Mo": "6 S at 2.41 Å and 6 Mo at 3.20 Å [MoS₆ trigonal prism]", "Se": "3 W at 2.51 Å", "S1 and S2": "3 W at 2.41 Å", "S3": "3 Mo at 2.41 Å"}, "lowest_mixture_of_other_formulas": [{"formula": "WS2", "space_group": "P6_3/mmc", "share_of_atoms": 0.75, "formation_energy_eV_per_atom": -0.916, "structure_is_from": "the Materials Project"}, {"formula": "MoSe2", "space_group": "R3m", "share_of_atoms": 0.25, "formation_energy_eV_per_atom": -0.754, "structure_is_from": "the Materials Project"}], "energy_above_that_mixture_meV_per_atom": 26}, "structure": {"cell": {"a": 3.202, "c": 25.292}, "sites": [["W", "1a", 0, 0, 0], ["W", "2h", "1/3", "2/3", 0.2546], ["Mo", "1b", 0, 0, 0.5], ["Se", "2h", "1/3", "2/3", 0.0673], ["S", "2g", 0, 0, 0.1932], ["S", "2g", 0, 0, 0.3159], ["S", "2h", "1/3", "2/3", 0.4389]], "relaxed_in": "r²SCAN+rVV10", "before_relaxation": {"source": "a calculated one from the Alexandria database", "space_group": "P3m1", "cell": {"a": 3.222, "c": 28.91}, "sites": [["W", "1a", 0, 0, 0], ["W", "1a", 0, 0, 0.4948], ["W", "1b", "1/3", "2/3", 0.7466], ["Mo", "1b", "1/3", "2/3", 0.2498], ["Se", "1a", 0, 0, 0.6871], ["Se", "1a", 0, 0, 0.8062], ["S", "1a", 0, 0, 0.196], ["S", "1a", 0, 0, 0.3036], ["S", "1b", "1/3", "2/3", 0.054], ["S", "1b", "1/3", "2/3", 0.4408], ["S", "1b", "1/3", "2/3", 0.5489], ["S", "1b", "1/3", "2/3", 0.946]]}}, "notes_on_the_results": {"notes": ["DFT reaches this structure both by itself and after a learned potential has taken the relaxation's first steps. No distortion of lower symmetry was looked for, except any that an order of spins or orbitals brings, so the crystal may be unstable against one.", "The crystal's relaxation began in space group P3m1 with 12 atoms in the primitive cell, and ended within 0.03 Å of the higher symmetry of space group P-6m2.", "Through its 6 Se, W1 shares edges with 6 W. Through its 6 S, W2 shares edges with 6 W. Through its 6 S, Mo shares edges with 6 Mo.", "The strongest bonds, judged by their lengths, form layers, and the shortest contact between those is S–S at 3.62 Å.", "Another structure of this formula, one from the Materials Project in space group P3m1, lies 2 meV per atom above the crystal, which counts as a tie, and has nearly the same volume.", "No moments survive from a start with parallel spins.", "The band gap is indirect, from Γ to K. The least direct gap lies at K.", "At its size, the gap in r²SCAN+rVV10 is typically 20 to 40% too narrow, by our tests, and can be under half the real one."]}, "run_times": {"relaxation_and_ground_state": ["The learned potential PET-MAD, first guess at the structure, which DFT may not use (12 atoms): 13 s on 4 vCPUs (AMD EPYC).", "Our DFT code, r²SCAN+rVV10 single point, 3 runs (12 atoms): from 13 s (64 k-points) to 18 s (49 k-points, spin-polarised) on 4 vCPUs (AMD EPYC), summing to 48 s.", "Our DFT code, r²SCAN+rVV10 relaxation, 3 runs (12 atoms): from 14 s (49 k-points, 4 steps) to 23 s (49 k-points, 7 steps) on 4 vCPUs (AMD EPYC), summing to 57 s.", "Our DFT code, r²SCAN+rVV10 relaxation (12 atoms, 288 k-points, 2 steps): 15 s on 16 vCPUs (AMD EPYC).", "Our DFT code, r²SCAN+rVV10 single point with band energies (12 atoms, 200 k-points, bands at 91 k-points): 15 s on 16 vCPUs (AMD EPYC).", "Our DFT code, r²SCAN+rVV10 single point with band energies, 2 runs (12 atoms, 200 k-points): 19 s (bands at 21 k-points) and 20 s (bands at 25 k-points) on 4 vCPUs (AMD EPYC).", "Our DFT code, r²SCAN+rVV10+SOC single point with band energies, 2 runs (12 atoms, 64 k-points): 15 s (with a search for the band edges over many further k-points) and 17 s (bands at 9 k-points) on 16 vCPUs (AMD EPYC).", "Together these used 27 vCPU-minutes."]}}